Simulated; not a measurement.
{"material": "amorphous Si₈₃B₁₇ oxide", "family": "silicate glasses and oxynitrides", "design": {"base": "Si", "second": "B", "second_percent": 17, "third": null, "third_percent": 0, "fourth": null, "fourth_percent": 0, "nitrogen": 0}, "nominal_atomic_percent": {"B": 5.83, "O": 65.69, "Si": 28.47}, "method": "One cell of this glass, which learned potentials quenched from the melt and DFT then relaxed. One cell's values scatter about the glass's. Springs kept the hot anions from pairing. So fast a quench leaves more disorder than a real glass has, and the composition may really crystallise or unmix. VASP then calculated the cells in r²SCAN+rVV10 at one k-point, without spin. A cell counts as relaxed if no force is over 0.15 eV/Å. A learned potential proposes how the ions follow a strain or a field, and directions in which it slides are pinned. That can leave one cell's modulus a fifth too high. The moduli are Voigt's averages, an upper bound. Neighbours are counted within 1.32 times the cation's usual distance to its three nearest anions, and their means are over the cations. The mean bond length averages each kind of bond's median. The formation energy is from the elements' crystals and molecules, whose runs had their own cutoff and k-meshes, with no correction. The electrons' responses are plain r²SCAN's. The spectrum is of independent electrons on a finer mesh, with the empty bands raised by HSE06's shift. Tauc's line is fitted where α is 30,000 to 200,000 per cm, and no gap is given where it ends well below the cells' lowest transitions. The index is at 633 nm, from ε∞ in a finite field, with that spectrum's dispersion.", "check_against_measurements": {"summary": "Against measurements on dense films and bulk glasses of oxides and oxynitrides, this method's mean error, and its root-mean-square error in a change, were: density 1% low and 5% (45 cases); Young's modulus 18% low and 21% (29 cases); index 1% high and 3% (34 cases); dielectric constant κ 3% low and 37% (76 cases); Tauc gap 13% low and 23% (31 cases, and 1 with no value). Over amorphous materials of all sorts, they were 1% high and 2% for 50 bond lengths, and 1% high and 13% for 53 coordination numbers. No formation energy or thermal conductivity was compared.", "properties": {"density": {"bar": "met", "least_change_taken_as_resolved": "12%"}, "Young's modulus": {"bar": "missed, with an error in a change of 21% (23% among films), against a bar of 11% and 64% for predicting no change", "least_change_taken_as_resolved": "26%"}, "refractive index": {"bar": "missed, with an error in a change of 4.1% among films, against a bar of 3.5% and 19% for predicting no change", "least_change_taken_as_resolved": "7%"}, "dielectric constant κ": {"bar": "missed, with an error in a change of 37% (45% among films), against a bar of 15% and 90% for predicting no change", "least_change_taken_as_resolved": "57%"}, "Tauc gap": {"bar": "missed, with an error in a change of 23%, against a bar of 9% and 39% for predicting no change", "least_change_taken_as_resolved": "26%"}, "mean bond length": {"bar": "missed, with an error in a change of 2.7% among films, against a bar of 2% and 22% for predicting no change", "least_change_taken_as_resolved": "4%"}, "mean coordination number": {"bar": "missed, with an error in a change of 13% (15% among films), against a bar of 10% and 69% for predicting no change", "least_change_taken_as_resolved": "17%"}}}, "atoms_in_the_cell": {"B": 6, "O": 67, "Si": 29}, "density_g_per_cm3": 2.125, "youngs_modulus_gpa": 42.12, "mean_coordination": 3.8, "mean_bond_length_angstrom": 1.585, "formation_energy_ev_per_atom": -2.893, "static_dielectric_constant": 3.677, "refractive_index": 1.454, "tauc_gap_ev": 8.575, "bulk_modulus_gpa": 33.829, "shear_modulus_gpa": 16.294, "electronic_dielectric_constant": 2.094, "hse06_gap_between_levels_at_gamma_ev": 7.198, "failures": [], "structure_from_the_learned_potential": {"cubic_cell_side_angstrom": 11.519, "positions_angstrom": {"B": [[10.088, 8.579, 4.666], [3.316, 1.103, 0.61], [1.164, 3.557, 10.751], [9.182, 3.398, 7.825], [10.494, 11.02, 5.423], [9.977, 11.165, 1.389]], "O": [[2.895, 0.512, 4.408], [10.487, 9.873, 4.69], [0.502, 4.221, 9.76], [4.646, 7.49, 6.445], [2.417, 6.548, 10.914], [10.096, 5.97, 10.066], [6.98, 3.03, 11.044], [4.801, 5.211, 10.581], [5.597, 3.272, 8.825], [6.891, 0.996, 9.358], [10.357, 9.856, 1.575], [6.583, 9.124, 4.922], [3.045, 8.088, 1.465], [10.168, 4.344, 7.92], [2.171, 10.363, 2.475], [4.944, 4.906, 5.745], [9.528, 2.972, 11.383], [6.943, 6.594, 5.722], [9.138, 2.559, 6.756], [2.575, 7.627, 7.993], [5.811, 5.759, 8.042], [2.005, 8.138, 3.831], [8.993, 8.159, 5.355], [9.255, 9.375, 8.682], [1.419, 3.407, 3.19], [10.857, 2.68, 4.728], [0.61, 2.518, 11.426], [0.661, 0.921, 3.216], [3.591, 4.661, 3.572], [11.503, 11.215, 6.326], [8.112, 5.365, 11.518], [3.708, 0.93, 10.988], [10.853, 7.668, 3.968], [3.007, 9.643, 6.226], [10.758, 0.537, 0.692], [6.722, 11.478, 0.284], [10.662, 2.736, 2.123], [6.614, 10.338, 2.605], [0.781, 7.545, 6.055], [8.231, 2.539, 4.313], [6.651, 1.471, 2.47], [0.509, 7.772, 0.879], [0.44, 9.136, 8.005], [7.237, 8.503, 7.392], [8.924, 11.209, 10.475], [3.337, 4.892, 8.764], [4.458, 2.477, 4.993], [7.865, 7.401, 9.788], [4.265, 9.709, 8.211], [9.548, 0.453, 5.191], [4.118, 0.58, 6.759], [6.859, 9.857, 9.655], [10.963, 9.42, 10.653], [8.229, 3.288, 8.791], [1.176, 5.718, 4.273], [4.383, 9.269, 3.452], [9.423, 7.674, 0.405], [5.425, 11.47, 4.607], [11.018, 11.363, 8.884], [8.815, 0.113, 1.94], [6.08, 3.852, 3.556], [1.993, 11.309, 8.048], [2.432, 3.922, 11.088], [0.299, 6.404, 8.292], [2.94, 1.254, 1.858], [8.014, 3.643, 1.904], [1.903, 5.693, 1.795]], "Si": [[10.721, 2.168, 0.609], [0.824, 7.274, 4.494], [3.156, 5.2, 10.388], [0.508, 10.741, 7.78], [3.688, 8.501, 7.222], [8.845, 6.62, 10.826], [3.369, 10.819, 7.366], [7.77, 8.752, 8.886], [7.252, 2.857, 3.073], [1.001, 7.669, 7.626], [2.155, 0.359, 3.0], [11.01, 5.214, 8.998], [7.203, 0.094, 1.819], [10.061, 10.354, 9.696], [2.041, 4.888, 3.194], [2.931, 8.972, 2.823], [4.975, 4.753, 8.991], [10.716, 8.655, 0.534], [8.172, 3.781, 0.317], [9.444, 2.075, 5.259], [0.138, 2.46, 3.35], [5.585, 6.167, 6.49], [6.918, 2.607, 9.479], [5.729, 10.035, 3.915], [4.755, 3.967, 4.452], [4.257, 0.904, 5.178], [1.955, 7.035, 0.878], [7.295, 11.269, 10.314], [7.462, 8.132, 5.831]]}}, "structure_relaxed_by_dft": {"cubic_cell_side_angstrom": 11.509, "positions_angstrom": {"B": [[10.093, 8.568, 4.657], [3.335, 1.115, 0.595], [1.17, 3.545, 10.734], [9.168, 3.394, 7.822], [10.503, 11.011, 5.423], [9.959, 11.159, 1.397]], "O": [[2.894, 0.514, 4.395], [10.494, 9.861, 4.698], [0.512, 4.226, 9.753], [4.643, 7.485, 6.434], [2.4, 6.542, 10.905], [10.106, 5.979, 10.07], [6.962, 3.015, 11.033], [4.798, 5.213, 10.571], [5.574, 3.266, 8.812], [6.88, 0.989, 9.337], [10.326, 9.845, 1.593], [6.584, 9.105, 4.918], [3.046, 8.078, 1.462], [10.15, 4.343, 7.929], [2.156, 10.338, 2.484], [4.935, 4.897, 5.747], [9.517, 2.96, 11.354], [6.946, 6.58, 5.72], [9.133, 2.552, 6.753], [2.576, 7.626, 7.983], [5.808, 5.761, 8.038], [2.021, 8.104, 3.834], [9.0, 8.148, 5.353], [9.247, 9.379, 8.677], [1.419, 3.397, 3.174], [10.847, 2.684, 4.718], [0.611, 2.501, 11.398], [0.652, 0.913, 3.207], [3.588, 4.659, 3.566], [11.504, 11.214, 6.336], [8.104, 5.348, 11.492], [3.752, 0.997, 10.966], [10.854, 7.658, 3.947], [3.006, 9.65, 6.221], [10.745, 0.529, 0.689], [6.707, 11.475, 0.285], [10.656, 2.734, 2.105], [6.606, 10.332, 2.603], [0.776, 7.56, 6.049], [8.221, 2.533, 4.31], [6.626, 1.477, 2.473], [0.499, 7.767, 0.893], [0.44, 9.134, 8.015], [7.237, 8.492, 7.385], [8.908, 11.204, 10.476], [3.326, 4.898, 8.753], [4.468, 2.473, 4.967], [7.865, 7.392, 9.776], [4.276, 9.705, 8.202], [9.552, 0.452, 5.186], [4.111, 0.596, 6.754], [6.848, 9.845, 9.649], [10.94, 9.414, 10.66], [8.198, 3.288, 8.774], [1.174, 5.7, 4.285], [4.381, 9.256, 3.456], [9.403, 7.663, 0.419], [5.424, 11.448, 4.619], [11.012, 11.364, 8.894], [8.799, 0.134, 1.939], [6.085, 3.869, 3.552], [2.001, 11.303, 8.062], [2.438, 3.916, 11.08], [0.295, 6.4, 8.275], [2.937, 1.226, 1.84], [8.018, 3.626, 1.895], [1.895, 5.692, 1.799]], "Si": [[10.712, 2.158, 0.592], [0.824, 7.26, 4.493], [3.15, 5.201, 10.381], [0.513, 10.741, 7.789], [3.689, 8.501, 7.212], [8.839, 6.611, 10.82], [3.374, 10.821, 7.369], [7.766, 8.745, 8.879], [7.245, 2.859, 3.07], [0.998, 7.668, 7.621], [2.146, 0.349, 2.991], [11.005, 5.212, 8.995], [7.187, 0.102, 1.821], [10.051, 10.353, 9.698], [2.036, 4.88, 3.193], [2.932, 8.954, 2.826], [4.965, 4.752, 8.98], [10.694, 8.648, 0.553], [8.161, 3.766, 0.307], [9.438, 2.072, 5.255], [0.134, 2.456, 3.338], [5.583, 6.161, 6.482], [6.897, 2.6, 9.465], [5.73, 10.019, 3.915], [4.755, 3.969, 4.443], [4.255, 0.903, 5.169], [1.946, 7.033, 0.881], [7.279, 11.261, 10.306], [7.471, 8.119, 5.824]]}}, "run_times": ["melt and quench on the learned potential PET-MAD-S 1.6 (with VASP's single points, to correct its pressure), 3 runs (99 to 102 atoms): 2,491 to 2,743 s each on 4 vCPUs (Intel Xeon).", "r²SCAN+rVV10 relaxation in VASP, 6 runs (99 to 102 atoms): 306 to 498 s each on 16 vCPUs (AMD EPYC).", "r²SCAN response to a field in VASP, 4 runs (99 to 102 atoms): 847 to 1,536 s each on 16 vCPUs (AMD EPYC).", "r²SCAN+rVV10 force constants in VASP, 4 runs (99 to 102 atoms): 443 to 759 s each on 16 vCPUs (AMD EPYC, Intel Xeon).", "r²SCAN+rVV10 elastic constants in VASP, 6 runs (99 to 102 atoms): 660 to 1,003 s each on 16 vCPUs (AMD EPYC, Intel Xeon).", "HSE06 levels in VASP, 4 runs (99 to 102 atoms): 112 to 170 s each on 16 vCPUs (AMD EPYC).", "r²SCAN optical spectrum in VASP, 4 runs (99 to 102 atoms): 359 to 588 s each on 16 vCPUs (AMD EPYC, Intel Xeon).", "melt and quench on the learned potential PET-MAD-S 1.6, 3 runs (102 atoms): 3,012 to 5,733 s each on 4 vCPUs (AMD EPYC, Intel Xeon).", "r²SCAN response to a field in VASP (again, by damped steps, as the Born charges had missed their sum rule), 3 runs (102 atoms): 1,572 to 2,538 s each on 16 vCPUs (AMD EPYC)."]}